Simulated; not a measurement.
{"formula": "Ti5PtZn2", "space_group": "I4/mmm", "property": "optical response and colour of a metal", "method": {"name": "r²SCAN", "program": "dft", "known_error": "In our tests on 21 metals, its reflectance near 633 nm missed the measured one by 4 percentage points in the median, but by 19 to 28 in copper, TiN and AuAl₂, and in an earlier test by 38 in VN."}, "notes": ["The spectrum is that of independent particles, without local fields or spin–orbit coupling. The free electrons' damping isn't calculated, but taken as 0.1 eV. The transitions between bands are smeared by 0.1 eV, and their lifetimes, which would smooth peaks and dips, are left out.", "A reflectance is a flat surface's at normal incidence, and the colour is that of its mirror reflection in daylight. They and ε are means over polarisations. The film is free-standing and has that mean ε, and the sunlight is AM1.5G. The sphere is far smaller than the wavelength, and a value for a range is a mean over photon energy. The dip is the lowest clear local minimum from 390 to 750 nm, and its place is only rough.", "These are the figures of the magnetic order that is given, and can change much with that order. The plasma energy and colour can be far off if the moments are false.", "The lowest plasmon is taken as the first energy at which ε₁ rises through zero with an ε₂ under 2, or under 5 if that zero is sharp. The strongest peak of energy loss can lie far higher. Over 8 eV ε₁ often grazes zero, so the plasmon can be many eV wide, and another zero could have counted. Its energy hasn't been tested against measurement.", "The remaining notes are on the crystal's structure and ground state.", "r²SCAN can give a metal moments that are too large, or that the real one lacks, and can choose the wrong order."], "structure": {"cell": {"a": 3.876, "c": 16.814}, "sites": [["Ti", "2a", 0, 0, 0], ["Ti", "8g", 0, 0.5, 0.1302], ["Pt", "2b", 0, 0, 0.5], ["Zn", "4e", 0, 0, 0.2511]], "relaxed_in": "r²SCAN", "starting_structure": "a calculated one from the Alexandria database"}, "values": {"unscreened_plasma_energy_of_free_electrons_eV": 3.36, "least_unscreened_plasma_energy_over_polarisations_eV": 1.31, "polarisation_of_plasmon_and_onset": "across c", "lowest_plasmon_eV": 14.06, "interband_onset_eV": null, "reflectance_percent": {"450 nm": 48, "550 nm": 49, "633 nm": 55, "650 nm": 57}, "permittivity_at_633_nm": {"ε1": -3.3, "ε2": 17}, "dip_in_reflectance": {"wavelength_nm": 490, "reflectance_percent": 46}, "interband_ε2": {"0.5 eV": 90, "0.75 eV": 57, "1 eV": 49, "1.25 eV": 36, "1.5 eV": 25, "2 eV": 17, "3 eV": 18, "5 eV": 7.3}, "plasmonic_quality_−ε1/ε2_at_633_nm": 0.19, "colour_CIELAB": {"L*": 76, "a*": 4, "b*": 2, "C*": 5}, "sunlight_absorbed_by_an_opaque_piece_percent": 40, "daylight_through_a_10_nm_film_percent": 28, "width_of_hyperbolic_range_eV": 0.0, "absorption_of_a_small_sphere_in_water_um2_per_um3": {"400 to 700 nm": 15, "700 to 1350 nm": 4.8}, "mean_interband_ε2_from_800_to_2500_nm": 49}, "ground_state": {"method": "r²SCAN", "program": "dft", "energy_above_hull_meV_per_atom": 94, "magnetic_order": "antiferromagnetic"}, "notes_on_the_results": {"notes": ["The free electrons' plasma energy is 3.36 eV (4.0 across c and 1.3 along c). The plasmon is given for light polarised across c, where the crystal conducts best. That polarisation's ε₁ first rises through zero at 2.39 eV, but with an ε₂ of 15 that is too damped to count as a plasmon. The lowest zero that is sharp, or has little loss, is the plasmon at 14.06 eV.", "Up to 8 eV, the mean ε₂ of the transitions between bands has local peaks of 19 at 3.0 eV and 8.4 at 6.2 eV. For light polarised across c, the ε₂ of the transitions between bands is already over 1 at 0.3 eV, the lowest energy that is looked at, so no onset is given. A clear window, in which it stays under 1 just above the plasmon, is looked for only where the plasmon lies under 5 eV.", "The absorption of a small sphere of it in water has no strong, clear peak between 0.5 and 5 eV, but rises to 66 μm² per μm³ by 5 eV. The sphere's plasmon needs ε₁ near −3.5 and a small ε₂.", "From 0.3 eV, the lowest energy that is looked at, to 0.64 eV, ε₁ is negative for one polarisation and positive for another, and that is the widest of several such stretches. But to count as hyperbolic it has to be larger in size than ε₂ in both, and no such range is 0.05 eV wide. Within that stretch it comes nearest at 0.30 eV, where ε is −92 + 142i across c and 93 + 78i along c."]}, "run_times": {"this_property": ["r²SCAN single point with independent-particle optics (8 atoms, 1,152 k-points, 122 bands, k·p interpolation between the k-points, spin-polarised): 2.0 min on 16 vCPUs (Intel Xeon)."]}}